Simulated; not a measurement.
{"material": "AlN with Zn on 8.33% of the cation sites and Zr on 8.33% of the cation sites, as a (0001) film at +2% biaxial strain", "series": ["AlN with 4 X on cation sites and 4 Zr on cation sites, in a cell of 48 formula units, as a film at +2% strain: the element X changes", "AlN with 4 Zn on cation sites and 4 X on cation sites, in a cell of 48 formula units, as a film at +2% strain: the element X changes", "AlN with 4 Zn on cation sites and 4 Zr on cation sites, in a cell of 48 formula units, as a film: the strain changes", "AlN with n Zn on cation sites and n Zr on cation sites, in a cell of 48 formula units, as a film at +2% strain: the number n changes"], "method": "Plane-wave PAW DFT in our DFT code, with static nuclei, in a neutral periodic cell of 48 formula units, Al40Zn4Zr4N48. Structures were searched with the learned potential PET-MAD, which also proposed the steps, and relaxed on r²SCAN+rVV10's forces at the k-point (¼, ¼, ¼). Values in r²SCAN, PBEsol and LDA are each relaxed again in that functional, on its own lattice, and HSE06's are single points on the r²SCAN+rVV10 structures. Energies, gaps and charges are taken on four k-points that include Γ, after a search for lower electronic states, which also tries spin in the main method, and in the others if the gap is narrow. A gap is between the last filled and the first empty level there, a defect's included. The smooth cutoff is centred at 570 eV, or 510 eV in HSE06. The film is a bulk cell with no surfaces, whose plane is held at this strain from the same composition's stress-free wurtzite phase (positive is tensile). Its height is free. The cations are in one fixed quasi-random arrangement. Coordinations are Hoppe's effective ones, with their weighted bond lengths. The layered structure is the wurtzite's own cell, relaxed with each column's mean buckling held at zero, so it needn't be a minimum. Two cells' levels are lined up by the mean electrostatic potential at their N atoms. There is no vibrational, surface or interface energy.", "known_errors": ["The checks against measurements give mean differences, for r²SCAN+rVV10 unless another method is named. Our marks were set beforehand. A value's is in brackets, and changes between compositions or stresses have to be within 50% of their size, with 80% going the right way.", "The lattice constant a, against AlScN and GaScN films: 0.8% off on 13 values (mark 1%); the changes are 31% off; 9 of 9 go the right way. This met our marks.", "The ratio c/a, against AlScN, AlBN, GaScN and ZnMgO films: 0.9% off on 20 values (mark 1.5%); the changes are 33% off; 12 of 12 go the right way. This met our marks.", "The HSE06 gap, against AlScN, AlBN, AlYN and ZnMgO films: 12% off on 13 values (mark 10%); the changes are 39% off; 7 of 8 go the right way. This missed our marks.", "The dopant's share past which rock salt is lower than wurtzite, against where it first appears in films: 33% off on 4 values (mark 25%). This missed our marks. It's 49% against 35 to 40% in AlScN, 37% against 58% in ZnMgO, and 19% against 30% in AlCrN.", "Other dopants weren't checked, nor the effects of vacancies or strain.", "VASP's r²SCAN+rVV10 differs by 1% on 7 energies (of 339 meV per formula unit on average).", "In undoped crystals, on 33 energies (of 350 meV per formula unit on average), the differences from the RPA are 3% for r²SCAN+rVV10, 5% for r²SCAN, 9% for PBEsol, 6% for LDA and 4% for HSE06.", "A doped cell's stress-free phases are searched twice, the second time harder. So a lower form may remain.", "Another quasi-random arrangement of the dopants changed 36 energies between phases by 5% on average, and 27 meV per formula unit at most."], "energy_over_the_wurtzite_phase_meV_per_formula_unit": {"layered hexagonal (held flat)": {"r²SCAN+rVV10": 229.6, "r²SCAN": 236.6, "PBEsol": 197.1, "LDA": 199.0, "HSE06": 227.6, "methods_agree_on_the_sign": "yes"}}, "lowest_of_these": {"r²SCAN+rVV10": "wurtzite", "r²SCAN": "wurtzite", "PBEsol": "wurtzite", "LDA": "wurtzite", "HSE06": "wurtzite"}, "changes": {"from": "AlN with Zn on 8.33% of the cation sites and Zr on 8.33% of the cation sites, as a (0001) film at 0% biaxial strain", "the layered hexagonal (held flat) phase's energy over the wurtzite phase's, in meV per formula unit": {"r²SCAN+rVV10": -127.4, "r²SCAN": -124.7, "PBEsol": -123.7, "LDA": -129.2, "HSE06": -125.1, "methods_agree_on_the_sign": "yes"}, "the wurtzite phase's gap, in eV": {"r²SCAN+rVV10": -0.06, "r²SCAN": -0.06, "PBEsol": -0.07, "LDA": -0.07, "HSE06": -0.06, "methods_agree_on_the_sign": "yes"}, "the wurtzite phase's last filled and first empty levels, in eV": {"HSE06": [0.16, 0.09]}}, "phases": {"wurtzite": {"search": "PET-MAD relaxed 17 starts, of which 17 kept this phase, and r²SCAN+rVV10 refined 1.", "r²SCAN+rVV10": {"a_A": 3.228, "c_A": 4.936, "c_over_a": 1.529, "mean_u": 0.3922, "least_and_most_buckling_of_a_column_A": [0.29, 0.6], "volume_per_cation_site_A3": 22.27, "by_element": {"Al": {"coordination": 4.0, "bond_A": 1.912, "bader_charge_e": 2.5}, "Zn": {"coordination": 4.0, "bond_A": 2.059, "bader_charge_e": 1.09}, "Zr": {"coordination": 4.1, "bond_A": 2.074, "bader_charge_e": 2.31}, "N": {"coordination": 3.9, "bond_A": 1.931, "bader_charge_e": -2.36}}, "mean_stress_in_the_plane_GPa": 7.7}, "r²SCAN": {"a_A": 3.232, "c_A": 4.946}, "PBEsol": {"a_A": 3.235, "c_A": 4.932}, "LDA": {"a_A": 3.209, "c_A": 4.89}, "gap_eV": {"r²SCAN+rVV10": 2.64, "r²SCAN": 2.66, "PBEsol": 2.27, "LDA": 2.25, "HSE06": 3.47}}, "layered hexagonal (held flat)": {"r²SCAN+rVV10": {"a_A": 3.228, "c_A": 4.431, "c_over_a": 1.373, "mean_u": 0.5, "least_and_most_buckling_of_a_column_A": [0.0, 0.0], "volume_per_cation_site_A3": 19.99, "by_element": {"Al": {"coordination": 3.8, "bond_A": 1.879, "bader_charge_e": 2.52}, "Zn": {"coordination": 3.9, "bond_A": 2.0, "bader_charge_e": 1.13}, "Zr": {"coordination": 4.4, "bond_A": 2.049, "bader_charge_e": 2.3}, "N": {"coordination": 3.8, "bond_A": 1.896, "bader_charge_e": -2.39}}, "mean_stress_in_the_plane_GPa": -15.7}, "r²SCAN": {"a_A": 3.232, "c_A": 4.445}, "PBEsol": {"a_A": 3.235, "c_A": 4.427}, "LDA": {"a_A": 3.209, "c_A": 4.382}, "gap_eV": {"r²SCAN+rVV10": 2.21, "r²SCAN": 2.23, "PBEsol": 1.82, "LDA": 1.79, "HSE06": 2.95}, "last_filled_and_first_empty_levels'_shifts_from_the_wurtzite_phase_eV": {"HSE06": [0.75, 0.24]}}}, "r²SCAN+rVV10_structure_of_the_wurtzite_phase": {"cell_A": [[9.684, 0.0, 0.0], [0.0, 11.182, 0.0], [0.0, 0.0, 9.872]], "fractional_positions": {"Al": "0.9997 0.9998 0.9989; 0.1656 0.2465 0.9990; 0.0019 0.1611 0.2516; 0.1649 0.4079 0.2494; 0.9992 0.9990 0.5027; 0.1638 0.2447 0.5026; 0.0001 0.1654 0.7502; 0.1629 0.4118 0.7541; 0.0061 0.5034 0.9946; 0.1600 0.7562 0.9933; 0.0025 0.6733 0.2543; 0.1635 0.9256 0.2524; 0.9971 0.5005 0.5075; 0.1623 0.7588 0.5059; 0.0001 0.6684 0.7498; 0.1659 0.9206 0.7512; 0.3326 0.0009 0.9973; 0.5009 0.2472 0.9992; 0.3319 0.1667 0.2508; 0.5005 0.4020 0.2471; 0.5032 0.2426 0.5025; 0.3339 0.1639 0.7509; 0.3327 0.4920 0.9977; 0.4987 0.7569 0.9882; 0.4999 0.9297 0.2550; 0.5014 0.7590 0.5103; 0.4992 0.9212 0.7514; 0.8326 0.2429 0.9934; 0.6657 0.1588 0.2520; 0.6690 0.9984 0.5012; 0.8334 0.2453 0.5058; 0.6651 0.1645 0.7512; 0.8351 0.4157 0.7557; 0.6613 0.4978 0.9885; 0.8397 0.7544 0.9933; 0.8365 0.9237 0.2525; 0.6719 0.4977 0.5121; 0.8366 0.7530 0.5074; 0.6695 0.6691 0.7527; 0.8344 0.9189 0.7518", "Zn": "0.3318 0.0026 0.5028; 0.5015 0.4085 0.7527; 0.3309 0.6710 0.7552; 0.6669 0.9997 0.9999", "Zr": "0.3268 0.6704 0.2251; 0.3348 0.4968 0.4986; 0.8376 0.4119 0.2380; 0.6683 0.6738 0.2422", "N": "0.9996 0.0026 0.1927; 0.1616 0.2472 0.1926; 0.9977 0.1650 0.4447; 0.1502 0.4106 0.4417; 0.9991 0.0026 0.6943; 0.1648 0.2484 0.6956; 0.0003 0.1657 0.9429; 0.1654 0.4135 0.9470; 0.0155 0.5099 0.1901; 0.1508 0.7633 0.1893; 0.9993 0.6649 0.4466; 0.1541 0.9150 0.4404; 0.9998 0.4993 0.6997; 0.1555 0.7574 0.6957; 0.0008 0.6661 0.9423; 0.1650 0.9192 0.9453; 0.3310 0.0029 0.1944; 0.5026 0.2415 0.1940; 0.3319 0.1822 0.4394; 0.5190 0.4096 0.4409; 0.3310 0.0001 0.7067; 0.4998 0.2362 0.6908; 0.3321 0.1684 0.9463; 0.4975 0.4144 0.9584; 0.3331 0.4823 0.2036; 0.5003 0.7695 0.1853; 0.3334 0.6802 0.4431; 0.5106 0.9141 0.4436; 0.3212 0.4951 0.6995; 0.5101 0.7547 0.6996; 0.3297 0.6636 0.9782; 0.4893 0.9153 0.9408; 0.6694 0.9983 0.2068; 0.8342 0.2351 0.1899; 0.6709 0.1652 0.4451; 0.8348 0.4155 0.4494; 0.6697 0.9999 0.6945; 0.8345 0.2512 0.6976; 0.6662 0.1767 0.9402; 0.8365 0.4168 0.9559; 0.6547 0.4948 0.1864; 0.8470 0.7581 0.1902; 0.6680 0.6651 0.4524; 0.8355 0.9147 0.4462; 0.6790 0.5051 0.7015; 0.8346 0.7508 0.6979; 0.6680 0.6680 0.9528; 0.8451 0.9129 0.9408"}}, "run_times": ["one phase's search with PET-MAD, and its r²SCAN+rVV10 relaxations in our DFT code, 2 runs (96 atoms): 121 to 228 s each on 8 vCPUs (AMD EPYC).", "one phase's r²SCAN+rVV10 relaxations in our DFT code as a clamped film, with starts and steps from PET-MAD (96 atoms): 159 s on 8 vCPUs (Intel Xeon).", "one route's r²SCAN+rVV10 relaxations and elastic bands in our DFT code, with starts and steps from PET-MAD (96 atoms): 712 s on 8 vCPUs (AMD EPYC 9755).", "r²SCAN+rVV10 single points in our DFT code, with a search for lower electronic states and Bader charges (96 atoms): 339 s on 8 vCPUs (AMD EPYC 9755).", "the phases, bands and saddle relaxed again in r²SCAN, in our DFT code, with steps from PET-MAD (96 atoms): 475 s on 8 vCPUs (AMD EPYC 9755).", "r²SCAN single points in our DFT code, with a search for lower electronic states (96 atoms): 192 s on 8 vCPUs (AMD EPYC 9755).", "the phases, bands and saddle relaxed again in PBEsol, in our DFT code, with steps from PET-MAD (96 atoms): 290 s on 8 vCPUs (AMD EPYC 9755).", "PBEsol single points in our DFT code, with a search for lower electronic states (96 atoms): 46 s on 8 vCPUs (AMD EPYC 9755).", "the phases, bands and saddle relaxed again in LDA, in our DFT code, with steps from PET-MAD (96 atoms): 335 s on 8 vCPUs (AMD EPYC 9755).", "LDA single points in our DFT code, with a search for lower electronic states (96 atoms): 60 s on 8 vCPUs (AMD EPYC 9755).", "HSE06 single points in our DFT code, with a search for lower electronic states (96 atoms): 25 s on one H100."]}